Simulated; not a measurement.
{"step": "Mo(CH2CHCH2)Cp(CO)2* → MoCp(CO)2* + CH2CHCH2*", "covered_by": "H*, 18 in the cell, or 10.8 a nm²", "abbreviations": {"Cp": "cyclopentadienyl, C5H5"}, "face": "Mo(321)", "about": "Part of a network of reactions for the thermal atomic layer deposition of Mo on itself. The slab was cut from the crystal at rev-vdW-DF2's lattice (a = 3.149 Å), and is 8.2 Å thick, with its lowest 45% of atoms held. It has narrow (110) terraces, between close-packed steps. In rev-vdW-DF2's tests of this slab with Cl, CO and an adatom, a finer k-mesh than the energies' moved an energy of adsorption by up to 0.02 eV (0.9%), a wider cell (where the site was the same) by 0.010 eV (0.5%), and more held layers by 0.007 eV (0.4%), where the percentages are of those energies' mean size.", "method": "Plane-wave PAW DFT in our DFT code. rev-vdW-DF2 made the structures and vibrations, from starts that learned potentials proposed, and r²SCAN+rVV10, optB88-vdW and RPBE are single points on those structures. optB88-vdW is close kin to rev-vdW-DF2, so their agreement shows little. RPBE has no dispersion, so it binds large fragments too weakly, to the slab and to each other. A star marks what is adsorbed. Energies are electronic, with no zero-point energy unless they say so. PET-MAD ran with D3 dispersion. The slab is Mo99, with its lowest 45 atoms held, in a cell of 1.67 nm² by 25 Å, with a dipole correction. Its k-mesh is 2×2 shifted for structures and 2×2 shifted for energies, which are extrapolated from a Gaussian smearing of 0.2 eV. Each energy had a search for lower electronic states. rev-vdW-DF2's also tested for a magnet, and the other methods have spin only where it found one. In a bond or a structure the slab's atoms are marked (s) and the layer's (l), and z is from the slab's highest atom under the layer alone. Atoms count as bonded within 1.22 times the sum of their covalent radii plus 0.1 Å, and hollows of different stacking aren't told apart. Wavenumbers are with the slab held still, so by the reduced mass the stretch of a bond to one of its atoms is too low, by up to about half where that atom is much the lighter. The layer is held still too, so the stretch of a heavy atom's bond to one of its light atoms can be several times too low. The layer's copies are spectators, and whatever the equation names is added to them. Every structure has that same count, which stay whole on the slab but are arranged anew, and its energy is taken against the layer alone, as its own search arranged it, which needn't be the lowest way. What is added can squeeze the spectators into the rest of a small cell, which can cost more than on a wide face at this coverage. Only a metal atom that is added, bare or in a complex, may bond to spectators, and not if one of its ligands is their like. Any other bond to one counts as another species, and so as another step. Whether such a layer would form, or last at a process's temperature, isn't tested here. Each reactant and product is at its lowest found, in a cell of its own with the whole layer. But Mo(CH2CHCH2)Cp(CO)2* was sought by landing the free molecule, so a lower form may lie behind a barrier. A path may pass through such a form, and the values still count from the given one.", "the_layer_alone_in_rev-vdW-DF2": {"copies_by_their_bonds": {"H to 2 Mo": 9, "H to 3 Mo": 9}}, "search": "The learned potential PET-MAD began 32 scans, tried tops in 112 further arrangements of the spectators, and refined the lowest. A further search put DFT's top on the clean face among the spectators. DFT tried only the lowest few paths, and a lower one may exist. Moves between sites, of the spectators too, are taken to be faster than the step.", "known_errors": ["Against 15 barriers of small molecules on Ru, Rh, Ir and NiAl, derived from measurements (three are those of functionals that match molecular beams, one of them RPBE), the mean absolute error was 0.41 eV (46% of the mean size) in rev-vdW-DF2, 0.50 (55%) in r²SCAN+rVV10, 0.35 (39%) in optB88-vdW and 0.16 (18%) in RPBE. On average rev-vdW-DF2 put the 7 from the gas 0.56 eV (77%) too low, the 5 splittings on the surface 0.29 eV (31%) too low and the 3 recombinations 0.28 eV (22%) too high. In rev-vdW-DF2, 29 differences between them of over 0.2 eV (0.87 on average) were 58% off, and 86% had the right sign. So rev-vdW-DF2 missed our pass mark (0.2 eV and 25%, with differences under 50% off and 85% right in sign). RPBE met it. Trends between faces are barely tested. No measured case had a halogen, a precursor or a large ligand, or was on Mo or a silicide.", "In all 26 whole reactions that were checked against tabulated enthalpies (of metal halides, carbonyls and RuO₄), all four methods put the way from the gaseous precursor to the film too far uphill, by a mean 1.6 to 1.9 eV a molecule (47% to 57% of the mean size). Their spread doesn't show this error, and how it's shared among the steps is unknown.", "That check is of clean faces. Among spectators only two values were checked, water's binding among O on Ru and CO's barrier to burning among O on Rh (with 0.44 of a layer, against the measured 0.5), and the mean absolute error was 0.18 eV (20% of the mean size) in rev-vdW-DF2, 0.33 (37%) in r²SCAN+rVV10, 0.18 (21%) in optB88-vdW and 0.27 (30%) in RPBE. These are too few for a pass.", "A lower arrangement may exist. A fragment that is no step's reactant has seldom had such a start.", "Of 161 random states and tops on covered faces, a search twice as long from another seed found one lower by over 0.1 eV for 29 (18%), by 1.12 eV at most, and only a higher one for 25. It found one for 1 of the 2 that had none.", "In 14 random cases with no spin in the narrower cells, VASP's r²SCAN+rVV10 gave the saddles' heights over their two ends within 0.008 eV of this program's on average (1.0% of their mean size), and 0.04 eV at worst."], "outcome": "The top is a saddle that was converged on DFT's forces, with a negative curvature along its mode. DFT relaxations from its two sides gave the structures before and after it. Those could stop at 0.05 eV/Å, so either may be a shelf and no true minimum.", "top_above_the_reactants_eV": {"covered": {"r²SCAN+rVV10": 0.74, "optB88-vdW": 0.38, "RPBE": -0.29}, "clean": {"rev-vdW-DF2": 0.64, "r²SCAN+rVV10": 0.64, "optB88-vdW": 0.6, "RPBE": 0.71}}, "top_above_the_free_molecule_eV": {"covered": {"rev-vdW-DF2": -2.39, "r²SCAN+rVV10": -2.82, "optB88-vdW": -1.92, "RPBE": 0.44, "range": "3.26 eV, 172% of their mean size (0.90 eV without RPBE)", "signs": "differ, but only by RPBE's"}, "clean": {"rev-vdW-DF2": -5.05, "r²SCAN+rVV10": -5.72, "optB88-vdW": -4.58, "RPBE": -1.65}}, "rise_of_the_top_from_the_clean_face_eV": {"rev-vdW-DF2": 2.66, "r²SCAN+rVV10": 2.89, "optB88-vdW": 2.66, "RPBE": 2.09, "range": "0.80 eV, 31% of their mean size (0.23 eV without RPBE)", "signs": "agree"}, "entrance": "PET-MAD pressed the molecule through the layer onto the slab and lifted it off in several ways, and DFT relaxed only the highest point of the lowest one or two, with the height of its centre held and springs that keep its bonds from stretching far, which can raise it. A point whose layer then moved by over 0.8 Å is passed over, so the easiest way in may be lower. It lay 2.3 Å from the slab, and at -0.33 eV against the free molecule in rev-vdW-DF2. So no clear barrier over the gas was seen, but the potential may hide one further in. The layer moved by up to 0.3 Å in that relaxation, so a point further in may lie higher.", "rates": {"about": "By transition-state theory, at kT/h over the highest in free energy of the top and the two sides, with no tunnelling, diffusion or count of equivalent paths. Where two fragments meet, a constant is per site, and is to be multiplied by both coverages. The adsorbate's atoms vibrate harmonically on a rigid slab, with imaginary modes and those under 50 cm⁻¹ raised to that, which understates the entropy of what is loosely bound. They leave out the layer's own vibrations and the entropy of its arrangements. The products apart have no energy here, so no rise to them is counted.", "°C": [200, 300, 400], "forward": {"rev-vdW-DF2_zero_point_change_to_the_top_eV": 0.11, "rev-vdW-DF2_prefactor_over_the_top_at_300_°C_per_s": "8.2e+13", "log10_rate_constant_per_s": {"rev-vdW-DF2": [5.6, 7.1, 8.1], "r²SCAN+rVV10": [4.8, 6.4, 7.6], "optB88-vdW": [8.6, 9.6, 10.3], "RPBE": [13.0, 13.1, 13.1], "range": [8.2, 6.7, 5.5], "range_without_RPBE": [3.8, 3.2, 2.7]}}, "from_the_gas": {"about": "Of an ideal gas that is trapped at every collision, and then either leaves or takes this step, on 15 sites a nm². It assumes a free way to where the path begins, which may be a ready hole in the layer, so the real chance may be orders of magnitude lower.", "collisions_per_site_and_s_at_10_Pa": [5000.0, 4600.0, 4200.0], "log10_chance_per_collision_if_the_way_in_is_free": {"rev-vdW-DF2": [0.0, 0.0, 0.0], "r²SCAN+rVV10": [0.0, 0.0, 0.0], "optB88-vdW": [0.0, 0.0, 0.0], "RPBE": [-14.6, -13.4, -12.6], "range": [14.6, 13.4, 12.6], "range_without_RPBE": [0.0, 0.0, 0.0]}}}, "in_rev-vdW-DF2": {"apart": {"Mo(CH2CHCH2)Cp(CO)2*": "Mo to 6 Mo; C to 3 Mo (×3); H to 1 Mo (×3); C to 1 Mo (×5); C to 2 Mo (×2); O to 1 Mo (×2)"}, "along_the_path": {"before": {"eV_against_the_top_on_the_structures_mesh": -0.32, "parting_Mo1–C5_Å": 2.41, "bonded": "Mo to 3 Mo; C to 2 Mo (×2); C to 1 Mo; C to 3 Mo (×2); O to 2 Mo (×2)"}, "top": {"eV_against_the_top_on_the_structures_mesh": 0.0, "parting_Mo1–C5_Å": 3.39, "bonded": "Mo to 3 Mo; C to 2 Mo (×3); C to 1 Mo; C to 3 Mo; O to 2 Mo; O to 1 Mo"}, "after": {"eV_against_the_top_on_the_structures_mesh": -0.71, "parting_Mo1–C5_Å": 4.1, "bonded": "Mo to 4 Mo; C to 2 Mo (×3); C to 1 Mo; C to 3 Mo; O to 1 Mo (×2)"}}, "at_the_top": {"bonds_to_the_slab_Å": {"Mo1–Mo(s)": [2.78, 3.01, 3.03], "C2–Mo(s)": [2.31, 2.52], "C5–Mo(s)": [2.17], "C7–Mo(s)": [2.37, 2.53], "C20–Mo(s)": [2.17, 2.41, 2.45], "O21–Mo(s)": [2.17, 2.35], "C22–Mo(s)": [2.15, 2.18], "O23–Mo(s)": [2.1]}, "own_bonds_Å": {"C2–C5": 1.44, "C5–C7": 1.44, "Mo1–C10": 2.39, "Mo1–C12": 2.39, "C10–C12": 1.43, "Mo1–C14": 2.37, "C12–C14": 1.42, "Mo1–C16": 2.36, "C14–C16": 1.43, "Mo1–C18": 2.37, "C10–C18": 1.42, "C16–C18": 1.42, "Mo1–C20": 1.98, "C20–O21": 1.33, "Mo1–C22": 1.98, "C22–O23": 1.29}, "bader_charge_e": -2.09, "bader_charges_e": {"Mo1": 1.08, "C2": -0.3, "C5": -0.17, "C7": -0.29, "C10": -0.13, "C12": -0.14, "C14": -0.12, "C16": -0.1, "C18": -0.11, "C20": -0.13, "O21": -1.1, "C22": -0.03, "O23": -1.08}, "work_function_eV": {"the_layer_alone": 5.09, "with_it": 4.18}, "wavenumbers_cm-1": "37i 53 67 110 114 116 126 139 160 171 203 282 290 307 315 321 337 342 375 378 390 430 460 521 541 583 588 652 689 697 791 796 813 821 824 833 867 889 913 928 941 948 995 1006 1047 1052 1116 1158 1173 1175 1245 1286 1316 1349 1356 1385 1405 1413 1422 2874 2913 2946 3029 3034 3140 3145 3156 3158 3169", "to_the_nearest_spectators_Å": ["C2–H(l) 2.43", "H4–H(l) 2.46", "H9–H(l) 2.46"], "structure_Å": "Mo1 0.00 0.00 1.88; C2 1.88 -3.46 1.90; H3 2.24 -4.13 2.69; H4 0.78 -3.39 1.84; C5 2.56 -2.21 1.69; H6 1.98 -1.36 1.30; C7 3.98 -2.07 1.89; H8 4.45 -2.65 2.69; H9 4.34 -1.03 1.83; C10 1.24 -0.53 3.85; H11 2.29 -0.82 3.80; C12 0.12 -1.41 3.81; H13 0.15 -2.49 3.73; C14 -1.06 -0.62 3.91; H15 -2.09 -0.98 3.88; C16 -0.66 0.75 4.02; H17 -1.34 1.60 4.09; C18 0.76 0.80 3.98; H19 1.37 1.70 4.02; C20 1.35 1.21 1.09; O21 2.46 1.88 1.38; C22 -1.78 0.80 1.51; O23 -2.97 0.81 2.00; Mo(s) 1.17 0.34 -0.89; Mo(s) -1.14 -1.04 -0.71; Mo(s) -0.73 1.94 0.02; Mo(s) 3.32 -3.46 0.09; Mo(s) 1.03 -4.89 0.01; Mo(s) 5.64 -2.18 -0.01; Mo(s) 1.62 3.34 0.00; Mo(s) 3.49 1.75 -0.73; Mo(s) -3.26 0.65 -0.08; H(l) 2.76 -5.35 0.66; H(l) -0.83 -4.47 0.34; H(l) 6.16 -0.37 0.30"}}, "notes": ["On the clean face, the reactants are still whole on both sides of the saddle, so it only changes how they're bound.", "The two faces' tops are bound in unlike ways, so their difference includes a change of path.", "Where a top lies below the reactants or the products, the barrier is only the rise to the higher of those.", "In RPBE the reactant lies above the free molecule at this structure, so barriers and rates from that state mean little there."], "doubts": ["Some of these results are doubtful; see the notes after them."], "notes_on_the_results": {"doubts": ["Mo(CH2CHCH2)Cp(CO)2* has a ring that lies on the surface, and holds its Mo by only one carbon, so it's well on the way to splitting.", "Mo(CH2CHCH2)Cp(CO)2* on the clean face has a ring that lies on the slab, and holds its Mo by only one carbon, so it's well on the way to splitting.", "In rev-vdW-DF2 1 of 5 starts of Mo(CH2CHCH2)Cp(CO)2* on the clean face didn't stay as they were. The lowest of those became MoCp(CO)2* + CH2CHCH2*, 0.60 eV above the given state, which may be short-lived."]}, "run_times": ["a search for a fragment's layers with the learned potential PET-MAD (139 atoms): 1,909 s on 16 vCPUs (AMD EPYC).", "anneals by molecular dynamics, and relaxations with a learned potential, and not DFT (117 atoms): 124 s on one shared H100.", "relaxations with a learned potential, and not DFT (117 atoms): 2 s on one shared H100.", "rev-vdW-DF2 relaxation of a slab in our DFT code, 4 runs (117 atoms): 101 to 269 s each on 16 vCPUs (AMD EPYC, Intel Xeon).", "rev-vdW-DF2 single point on a slab in our DFT code, with a search for lower electronic states, 4 runs (117 to 140 atoms): 66 to 1,011 s each on 16 vCPUs (AMD EPYC).", "a search for a fragment's poses with the learned potential PET-MAD (122 atoms): 4,320 s on 16 vCPUs (Intel Xeon).", "a search for a step's saddles with the learned potential PET-MAD, 3 runs (122 to 140 atoms): 2,299 to 5,775 s each on 16 vCPUs (Intel Xeon).", "a search for a fragment's poses among spectators with the learned potential PET-MAD (140 atoms): 3,074 s on 16 vCPUs (Intel Xeon).", "rev-vdW-DF2 search for a saddle and its ends in our DFT code, with the learned potential PET-MAD choosing the steps (140 atoms): 3,815 s on 16 vCPUs (Intel Xeon).", "r²SCAN+rVV10 single point on a slab in our DFT code, with a search for lower electronic states, 2 runs (117 to 140 atoms): 314 to 792 s each on 16 vCPUs (AMD EPYC, Intel Xeon).", "optB88-vdW single point on a slab in our DFT code, with a search for lower electronic states, 2 runs (117 to 140 atoms): 72 to 75 s each on 16 vCPUs (AMD EPYC).", "RPBE single point on a slab in our DFT code, with a search for lower electronic states, 2 runs (117 to 140 atoms): 82 to 104 s each on 16 vCPUs (Intel Xeon).", "rev-vdW-DF2 force constants of an adsorbate by finite differences in our DFT code, 4 runs (140 atoms): 915 to 1,991 s each on 16 vCPUs (AMD EPYC, Intel Xeon)."]}